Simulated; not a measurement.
{"material": "amorphous SiO₂/largely crystalline HfO₂ with an oxide layer of 75% Y and 25% Tl", "family": "dipole layers between amorphous silica and largely crystalline hafnia", "design": {"dopant": "Tl", "codopant": "Y", "share": 75}, "added_cations_1e14_per_cm2": {"Tl": 1.81, "Y": 5.44}, "method": "Learned potentials made this structure. NEP89 quenched the two films, and PET-MAD relaxed them, and then, with every mass set to 25 u, melted the middle of the stack at 5000 K, held it at 3200 K for 4.5 ps, cooled it to 1400 K in 9 ps and then to 100 K, and relaxed it. r²SCAN at 500 eV (PAW, Γ point, dipole correction) then relaxed it for up to 12 steps, towards 0.12 eV/Å. Atoms tagged 0 stayed where the potentials put them, and those tagged 2 moved as one body. The undoped stacks' and crystalline oxides' values were calculated beforehand in the DFT code, with the same PAW files. A threshold shift is the vacuum step of a blank, which is the same stack with a layer of HfO₂, less this stack's.", "check_against_measurements": "This method missed its check: for six elements, differences between mean shifts were 0.32 V off, where 0.25 was allowed and predicting no change gives 0.44. That supports a large change's direction, and not its size. The other quantities are unchecked. No measured shift was compared for Tl. Measured with Y alone, in other stacks: −0.14 V for 0.1 nm of its oxide, and −0.22 V for 0.7 nm (Zheng et al., IEEE Transactions on Electron Devices, 2022).", "limits": "There is no silicon channel, gate metal or fixed charge, and the layer was put at the interface by hand. The potentials have no explicit long-range electrostatics. PET-MAD's energies favour large dipoles more than r²SCAN's do, so it probably exaggerates differences between layers. The slab's free faces can set its gap. The melt's height is fixed by an assumed volume for each oxide, which the added thickness mostly repeats.", "note": "This is one small glass. Its step scatters from glass to glass by 0.6 to 1.2 V, depending on the layer, so only the mean of many is a prediction. A state's shares are as the DFT code divides it among the atoms, and another division would give other shares.", "zero_of_the_shifts": "The blank only adds HfO₂ to HfO₂, which should shift nothing, yet its vacuum step lies 0.26 ± 0.05 V from that of the stack with no layer, for an unknown cause. So the zero of these shifts is unsure by about that much, and those from the blank were mostly more negative than the measured ones.", "threshold_shift_of_all_cells_V": {"mean": -0.614, "standard_error": 0.071, "cells": 126, "mean_from_the_stack_with_no_layer": -0.345}, "r2SCAN": {"vacuum_step_hafnia_less_silica_eV": -1.453, "slab_gap_eV": 3.772, "highest_filled_state_shares": {"O": 0.75, "Si": 0.01, "Hf": 0.02, "Y": 0.02, "Tl": 0.2}, "lowest_empty_state_shares": {"O": 0.41, "Si": 0.0, "Hf": 0.58, "Y": 0.01, "Tl": 0.0}, "threshold_shift_V": 0.685, "largest_force_left_eV_per_angstrom": 0.112, "dopants": {"Tl": {"effective_coordination_number": 5.7, "oxygen_bond_angstrom": 2.861, "share_of_its_oxygens_on_Si": 0.77, "share_of_its_oxygens_on_Hf": 0.46}, "Y": {"effective_coordination_number": 4.57, "oxygen_bond_angstrom": 2.223, "share_of_its_oxygens_on_Si": 0.42, "share_of_its_oxygens_on_Hf": 0.65}}, "Si_O_Si_bridges": 41, "oxygens_on_one_Si": 14, "O_O_bonds": 0}, "structure_from_the_learned_potentials": {"cell_angstrom": [10.5, 10.5, 29.0], "elements": "O Si Si O O Si Si O O Si O O O O O O Si Si O O O O O Si O O O O O Si O O Si Si Si O O O O O Si O Si O O Si O Si O O O O O O Si Si Si O Si O Si O O O O O Si Si Si O O O O O Hf O O O O O Hf O Hf O Hf O O O O Hf O O O O O Hf O Hf Hf O Hf O O Hf Hf O O O O Hf O O Hf O O Hf Hf O Hf Hf O Hf Hf O O O Hf O O O O Hf O Hf O O Hf Hf O O O O O O Y Tl O Y O Y Y O Tl Y O O O O O O O Y", "tags": "100010010110110111110011000011111010011100101100100110011100101100100111222212212121221211222221122221211212112212211212111111212112211222111111111111111111111111", "positions_angstrom": [[1.394, 9.752, 14.965], [0.858, 0.258, 6.472], [0.683, 7.931, 6.124], [0.767, 7.976, 7.754], [7.53, 2.079, 12.623], [5.648, 7.048, 6.378], [1.409, 3.101, 6.537], [9.198, 3.504, 14.565], [6.904, 7.275, 5.326], [2.191, 1.873, 12.502], [0.029, 8.751, 12.35], [8.52, 2.298, 7.999], [0.764, 1.466, 13.254], [8.178, 10.266, 11.475], [2.857, 6.079, 7.844], [5.644, 0.29, 11.908], [0.35, 0.464, 14.632], [7.05, 0.99, 11.56], [10.486, 6.794, 10.54], [1.689, 8.756, 10.17], [10.346, 3.455, 6.279], [1.143, 9.414, 5.59], [4.192, 8.579, 11.775], [8.363, 9.221, 10.207], [4.306, 6.373, 5.722], [8.108, 4.556, 6.778], [7.948, 8.412, 7.411], [8.141, 2.042, 5.526], [8.203, 7.792, 11.013], [7.882, 2.72, 9.408], [8.634, 5.294, 11.774], [1.591, 4.866, 9.906], [3.62, 7.058, 11.889], [8.178, 8.204, 5.79], [4.375, 10.016, 12.498], [1.36, 10.481, 7.995], [1.685, 6.778, 5.596], [1.887, 2.365, 10.927], [6.908, 9.378, 9.429], [2.037, 7.143, 12.218], [8.206, 0.493, 6.08], [6.148, 6.028, 7.527], [5.733, 9.065, 15.11], [6.993, 0.261, 7.175], [9.361, 10.473, 14.376], [0.878, 7.884, 11.351], [1.627, 2.932, 8.124], [8.802, 3.104, 6.603], [9.781, 9.426, 9.425], [5.395, 8.51, 7.108], [6.852, 3.969, 9.029], [9.126, 2.98, 10.345], [3.809, 6.436, 10.37], [9.749, 0.4, 6.594], [2.838, 5.842, 6.25], [2.123, 3.331, 9.624], [8.928, 6.335, 10.601], [2.733, 3.102, 13.41], [6.639, 9.308, 7.843], [1.596, 1.596, 5.904], [7.598, 10.294, 16.808], [2.412, 4.269, 5.964], [4.246, 6.106, 13.033], [6.885, 1.62, 10.071], [9.667, 7.594, 5.6], [8.064, 9.692, 5.085], [3.038, 5.461, 9.345], [0.899, 9.18, 8.845], [7.376, 5.182, 8.095], [8.389, 6.005, 9.083], [3.116, 0.542, 12.418], [3.679, 3.912, 9.392], [4.614, 6.717, 22.104], [4.284, 8.466, 23.915], [3.135, 10.217, 23.489], [7.092, 4.967, 23.868], [4.053, 4.472, 16.336], [9.537, 8.47, 23.912], [7.135, 10.22, 21.909], [4.656, 9.639, 14.037], [0.471, 1.467, 22.382], [8.565, 8.96, 16.934], [5.728, 4.966, 22.39], [6.475, 9.996, 18.03], [3.138, 3.216, 23.486], [1.84, 4.972, 23.865], [0.838, 3.224, 18.014], [7.141, 6.711, 21.907], [8.408, 4.951, 20.104], [7.308, 10.132, 19.896], [4.611, 3.217, 22.096], [4.61, 10.22, 22.104], [9.862, 6.72, 22.099], [1.839, 1.467, 23.855], [9.536, 4.972, 23.915], [2.015, 10.381, 19.783], [0.756, 8.546, 20.23], [8.391, 6.717, 23.492], [5.726, 1.469, 22.393], [9.534, 1.463, 23.91], [8.389, 3.218, 23.497], [6.343, 6.764, 18.079], [1.886, 3.221, 21.902], [2.058, 3.114, 19.735], [4.872, 5.012, 18.02], [7.141, 3.218, 21.91], [3.128, 1.485, 19.38], [9.862, 3.221, 22.106], [0.65, 1.516, 20.222], [10.106, 1.444, 17.948], [9.855, 10.217, 22.094], [7.095, 8.467, 23.86], [3.818, 4.58, 14.37], [1.886, 10.214, 21.902], [1.89, 6.717, 21.902], [7.101, 3.306, 19.724], [7.408, 6.696, 19.827], [4.28, 1.472, 23.914], [8.278, 6.708, 16.315], [3.138, 6.716, 23.49], [0.778, 4.987, 20.109], [4.964, 8.354, 18.292], [9.842, 4.738, 18.699], [5.904, 5.003, 20.178], [8.913, 2.913, 18.822], [0.851, 10.277, 18.118], [0.476, 4.971, 22.388], [3.346, 4.522, 19.252], [1.842, 8.469, 23.859], [5.495, 3.571, 14.196], [3.35, 8.962, 19.33], [8.389, 10.216, 23.491], [7.092, 1.471, 23.87], [9.95, 8.641, 18.636], [8.96, 6.716, 18.381], [4.282, 4.963, 23.909], [0.475, 8.471, 22.384], [5.724, 8.468, 22.39], [8.49, 8.413, 20.106], [6.38, 1.457, 20.243], [6.301, 3.515, 17.908], [9.042, 0.087, 19.069], [4.749, 8.668, 16.328], [0.912, 7.45, 17.71], [9.33, 3.262, 12.421], [5.924, 4.299, 11.719], [9.631, 7.272, 14.927], [7.184, 3.248, 15.523], [1.882, 5.46, 14.949], [8.711, 8.704, 13.435], [1.196, 7.496, 15.499], [6.614, 10.404, 15.512], [3.18, 0.624, 16.244], [2.187, 6.819, 19.511], [3.799, 6.768, 18.087], [0.462, 1.536, 15.925], [7.098, 5.318, 15.836], [6.872, 7.99, 14.715], [9.732, 5.115, 16.723], [5.954, 8.456, 20.199], [8.339, 1.233, 16.834], [0.538, 3.843, 15.6]]}, "structure_after_r2SCAN": {"cell_angstrom": [10.5, 10.5, 29.0], "elements": "O Si Si O O Si Si O O Si O O O O O O Si Si O O O O O Si O O O O O Si O O Si Si Si O O O O O Si O Si O O Si O Si O O O O O O Si Si Si O Si O Si O O O O O Si Si Si O O O O O Hf O O O O O Hf O Hf O Hf O O O O Hf O O O O O Hf O Hf Hf O Hf O O Hf Hf O O O O Hf O O Hf O O Hf Hf O Hf Hf O Hf Hf O O O Hf O O O O Hf O Hf O O Hf Hf O O O O O O Y Tl O Y O Y Y O Tl Y O O O O O O O Y", "tags": "100010010110110111110011000011111010011100101100100110011100101100100111222212212121221211222221122221211212112212211212111111212112211222111111111111111111111111", "positions_angstrom": [[1.443, 10.14, 14.931], [0.858, 0.258, 6.472], [0.683, 7.931, 6.124], [0.767, 7.976, 7.754], [7.516, 2.139, 12.549], [5.648, 7.048, 6.378], [1.409, 3.101, 6.537], [9.155, 3.864, 14.471], [6.904, 7.275, 5.326], [2.249, 2.103, 12.459], [0.105, 8.798, 12.393], [8.52, 2.298, 7.999], [0.802, 1.763, 13.196], [8.173, 10.315, 11.445], [2.857, 6.079, 7.844], [5.617, 0.394, 11.756], [0.395, 0.834, 14.598], [7.05, 1.052, 11.487], [10.468, 6.821, 10.561], [1.682, 8.768, 10.168], [10.346, 3.455, 6.279], [1.143, 9.414, 5.59], [4.086, 8.769, 11.654], [8.358, 9.241, 10.189], [4.306, 6.373, 5.722], [8.108, 4.556, 6.778], [7.948, 8.412, 7.411], [8.141, 2.042, 5.526], [8.206, 7.835, 11.024], [7.911, 2.757, 9.396], [8.611, 5.315, 11.759], [1.638, 4.931, 9.893], [3.648, 7.21, 11.803], [8.178, 8.204, 5.79], [4.354, 10.175, 12.4], [1.36, 10.481, 7.995], [1.685, 6.778, 5.596], [1.937, 2.452, 10.874], [6.899, 9.378, 9.426], [2.07, 7.143, 12.151], [8.206, 0.493, 6.08], [6.148, 6.028, 7.527], [5.797, 9.439, 15.053], [6.993, 0.261, 7.175], [9.419, 10.83, 14.295], [0.88, 7.903, 11.351], [1.627, 2.932, 8.124], [8.802, 3.104, 6.603], [9.779, 9.437, 9.421], [5.395, 8.51, 7.108], [6.852, 3.969, 9.029], [9.152, 3.045, 10.323], [3.866, 6.528, 10.318], [9.749, 0.4, 6.594], [2.838, 5.842, 6.25], [2.162, 3.4, 9.578], [8.907, 6.371, 10.605], [2.806, 3.361, 13.31], [6.639, 9.308, 7.843], [1.596, 1.596, 5.904], [7.663, 10.793, 16.654], [2.412, 4.269, 5.964], [4.371, 6.372, 12.975], [6.93, 1.623, 9.988], [9.667, 7.594, 5.6], [8.064, 9.692, 5.085], [3.088, 5.514, 9.34], [0.899, 9.18, 8.845], [7.376, 5.182, 8.095], [8.371, 6.03, 9.087], [3.132, 0.742, 12.444], [3.718, 3.97, 9.35], [4.712, 7.308, 21.961], [4.382, 9.057, 23.772], [3.233, 10.808, 23.346], [7.191, 5.558, 23.726], [4.078, 4.996, 16.234], [9.635, 9.061, 23.769], [7.234, 10.811, 21.766], [4.729, 9.782, 13.907], [0.57, 2.058, 22.24], [8.646, 9.488, 16.835], [5.826, 5.557, 22.248], [6.546, 10.555, 17.889], [3.236, 3.807, 23.344], [1.939, 5.563, 23.722], [0.898, 3.764, 17.87], [7.239, 7.302, 21.764], [8.503, 5.503, 19.981], [7.387, 10.708, 19.755], [4.71, 3.808, 21.953], [4.708, 10.81, 21.962], [9.961, 7.311, 21.956], [1.937, 2.058, 23.712], [9.634, 5.563, 23.772], [2.079, 10.948, 19.646], [0.833, 9.112, 20.095], [8.49, 7.308, 23.349], [5.824, 2.06, 22.251], [9.632, 2.054, 23.768], [8.488, 3.809, 23.354], [6.493, 7.379, 17.923], [1.984, 3.812, 21.76], [2.15, 3.68, 19.581], [4.989, 5.558, 17.854], [7.24, 3.808, 21.768], [3.186, 2.037, 19.207], [9.96, 3.812, 21.964], [0.723, 2.09, 20.077], [10.166, 1.975, 17.841], [9.954, 10.808, 21.951], [7.193, 9.058, 23.718], [3.843, 4.892, 14.288], [1.984, 10.805, 21.759], [1.988, 7.307, 21.76], [7.18, 3.864, 19.602], [7.517, 7.257, 19.701], [4.379, 2.062, 23.772], [8.207, 7.161, 16.285], [3.236, 7.307, 23.347], [0.881, 5.545, 19.978], [5.041, 8.925, 18.23], [9.925, 5.272, 18.58], [6.004, 5.6, 20.021], [8.966, 3.454, 18.686], [0.918, 10.808, 17.985], [0.575, 5.562, 22.245], [3.462, 5.03, 19.078], [1.941, 9.06, 23.716], [5.505, 3.853, 14.194], [3.419, 9.539, 19.222], [8.488, 10.807, 23.348], [7.19, 2.062, 23.727], [10.037, 9.177, 18.491], [9.074, 7.243, 18.277], [4.381, 5.554, 23.767], [0.574, 9.062, 22.241], [5.822, 9.059, 22.248], [8.574, 8.985, 19.955], [6.461, 2.023, 20.12], [6.313, 3.969, 17.829], [9.122, 0.645, 18.95], [4.786, 9.196, 16.279], [1.002, 7.941, 17.591], [9.336, 3.282, 12.41], [5.98, 4.432, 11.702], [9.641, 7.674, 14.929], [7.197, 3.677, 15.531], [1.894, 5.818, 14.832], [8.768, 9.013, 13.422], [1.222, 7.879, 15.371], [6.685, 10.799, 15.341], [3.266, 1.06, 16.105], [2.266, 7.374, 19.392], [3.939, 7.309, 18.058], [0.496, 1.973, 15.819], [7.012, 5.742, 15.89], [6.941, 8.331, 14.773], [9.678, 5.544, 16.61], [6.051, 9.034, 20.082], [8.377, 1.743, 16.693], [0.492, 4.295, 15.487]]}, "run_times": ["melt and quench of 2 cells with the learned potential PET-MAD, 64 runs (162 atoms): 1,993 to 5,493 s each on 4 vCPUs (AMD EPYC, Intel Xeon).", "r²SCAN relaxation, 126 runs (162 atoms): 98 to 1,571 s each on 16 vCPUs (AMD EPYC, Intel Xeon).", "HSE06 single point, 3 runs (162 atoms): 834 to 1,563 s each on 16 vCPUs (Intel Xeon)."]}